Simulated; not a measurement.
{"formula": "La2Pd2Al", "space_group": "P4/mbm", "property": "orbital make-up of the electronic states", "method": {"name": "r²SCAN, with Löwdin's projections of the states", "program": "our DFT code", "known_error": "In our tests on 61 crystals, our DFT code and VASP agreed within 0.05 eV on a centre and 1 point on a share nine times in ten, but another choice of orbitals often changes a share by 10 to 60% of itself, and typically moves a centre by 0.1 eV, or by 0.3 for an early metal's d and 0.7 for a metal's p."}, "notes": ["Our DFT code projects the states on free atoms' orbitals, made orthogonal by Löwdin's method, and our own script averages over energy, so counts and shares are approximate.", "A shell's centre is the mean energy of the middle 80% of its filled states, over all its element's atoms, and its marks are the means around their 10% and 90% points. Its count includes its share of the bonds, so a formally empty shell has one too.", "Energies are from the Fermi level, and states are counted down to −12 eV, or −17 for La 5d and Al 3p. A shell may have gaps between its marks, so its centre is a mean and needn't be a level. Weight in a distant band can pull a mark far out, and the centre too.", "Densities of states are of both spins, and are converged to about 5%, except beside narrow peaks and in dips. Those at the Fermi level are averaged over about 0.1 eV, so beside a steep edge they take in its tail.", "The rest of the states lies in shells that aren't named, such as most elements' outer s, or in no orbital, as between the atoms. Most metals' empty p shells aren't projected on, so their neighbours' counts and shares take in part of that weight.", "The d shell of La is wide enough to take in part of the neighbours' states, so its weight in the filled states and at the Fermi level can be too high.", "The f shell of La is empty in the free atom, so its count is mixed in from other states, and its weight in the filled states and at the Fermi level depends much on the projection."], "caution": "The crystal's structure or ground state is in some doubt; see the notes after the results.", "values": {"filled_shells": {"La 5d": {"electrons_per_atom": 2.1, "centre_eV": -2.34, "lower_mark_eV": -4.7, "upper_mark_eV": -0.3}, "La 4f": {"electrons_per_atom": 0.2, "centre_eV": -2.09, "lower_mark_eV": -3.9, "upper_mark_eV": -0.2}, "Pd 4d": {"electrons_per_atom": 9.2, "centre_eV": -3.45, "lower_mark_eV": -4.2, "upper_mark_eV": -2.5}, "Al 3p": {"electrons_per_atom": 2.0, "centre_eV": -1.77, "lower_mark_eV": -3.8, "upper_mark_eV": -0.3}}, "states_at_the_fermi_level_per_eV_per_atom": 0.63, "mean_states_per_eV_per_atom_in_ranges_from_the_fermi_level": {"−1.5 to 0 eV": 0.56, "−0.3 to 0 eV": 0.64, "0 to 0.3 eV": 0.63, "0 to 1.5 eV": 0.72}, "shares_at_the_fermi_level_percent": {"La 5d": 45, "Al 3p": 24, "Pd 4d": 8, "La 4f": 7, "the rest": 16}, "states_at_the_fermi_level_per_eV_per_atom_of_its_element": {"La 5d": 0.71, "La 4f": 0.1, "Pd 4d": 0.13, "Al 3p": 0.75}}, "structure": {"cell": {"a": 7.673, "c": 4.053}, "sites": [["La", "4g", 0.1782, 0.6782, 0], ["Pd", "4h", 0.3683, 0.8683, 0.5], ["Al", "2b", 0, 0, 0.5]], "relaxed_in": "r²SCAN", "starting_structure": "a calculated one from the Alexandria database"}, "ground_state": {"method": "r²SCAN", "program": "our DFT code", "energy_above_hull_meV_per_atom": 55, "magnetic_order": "none"}, "notes_on_the_results": {"notes": ["Within 1.5 eV of the Fermi level the density of states, per eV and atom and averaged over about 0.1 eV, is highest (1.01) at the upper end of that range. Within 1.5 eV of the Fermi level it is lowest (0.43) at −0.65 eV.", "The remaining notes are on the crystal's structure and ground state.", "Another structure of this formula, one from Alexandria in space group C2/c, lies 39 meV per atom below the crystal."]}, "run_times": {"this_property": ["Our DFT code, r²SCAN single point with density of states (10 atoms, 225 k-points, 1,296-point k-mesh for the density of states): 20 s on 16 vCPUs (Intel Xeon)."]}}